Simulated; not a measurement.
{"formula": "YNbSn", "space_group": "P4/nmm", "property": "Mössbauer parameters", "of": {"nucleus": "119Sn"}, "method": {"name": "r²SCAN", "program": "dft", "known_error": "In our tests its isomer shifts missed 27 measured ones by 0.12 mm/s on average, and its splittings were typically a quarter off, and too large for tin(II)."}, "notes": ["The parameters are for atoms at rest. Velocities are for the γ ray of 23.87 keV. The splitting has the sign of eQVzz, for the excited level's tabulated quadrupole moment Q of −132 mb (Stone, IAEA, INDC(NDS)-0833, 2021).", "The hyperfine field rests on the calculated magnetic order, leaves out its orbital and dipolar parts, and isn't given as a value. At Sb in Pd₂MnSb it was 15% too large (Phys. Rev. C 13, OSTI 7362589).", "The isomer shift is against CaSnO₃ or SnO₂, from the density at the nucleus by a straight line that is fitted to the measured shifts of 27 sites. How well it ranks similar crystals hasn't been tested.", "Spin–orbit coupling is left out, which can move the gradients at and beside Sn. In our tests it moved some heavy elements' by next to nothing, and Bi's in Bi₂Se₃ by over half.", "The gradients are those of the magnetic state, whose order, uneven filling of the orbitals or slight distortion can give a site a gradient or an asymmetry that the structure's symmetry forbids.", "The remaining notes are on the crystal's structure and ground state.", "r²SCAN can give a metal moments that are too large, or that the real one lacks, and can choose the wrong order."], "values": {"sites": {"Sn": {"isomer_shift_mm_per_s": 1.69, "quadrupole_splitting_mm_per_s": 0.15, "Vzz_1e21_V_per_m2": -1.83, "asymmetry": 0, "Vzz_axis": "along c", "contact_hyperfine_field_T": null}}}, "structure": {"origin_choice": 2, "cell": {"a": 4.192, "c": 8.197}, "sites": [["Y", "2c", 0.25, 0.25, 0.3508], ["Nb", "2a", 0.75, 0.25, 0], ["Sn", "2c", 0.25, 0.25, 0.7514]], "relaxed_in": "r²SCAN", "starting_structure": "a calculated one from the Alexandria database"}, "ground_state": {"method": "r²SCAN", "program": "dft", "energy_above_hull_meV_per_atom": 49, "magnetic_order": "ferromagnetic"}, "notes_on_the_results": {"notes": ["At Sn the calculation gives a contact hyperfine field of −10.0 T, counted as positive along the crystal's net spin moment.", "By Löwdin's projections, Sn's valence shell holds 1.29 s and 3.23 p electrons, of which the p orbital along the axis of Vzz holds 1.13 electrons, and the two across it 1.05 each on average. These counts move charge from anions to cations, so they compare only between sites with like neighbours, and to about 0.03 electron. In our tests an imbalance of under 0.2 electron followed the gradient poorly. In a few test crystals an s electron was worth about +3.6 mm/s of shift, and a p electron −0.4."]}, "run_times": {"this_property": ["r²SCAN single point with electric field gradients, 2 runs (6 atoms, spin-polarised): 26 s (1,280 k-points) and 39 s (2,744 k-points) on 16 vCPUs (AMD EPYC).", "r²SCAN single point (6 atoms, 576 k-points, spin-polarised): 26 s on 4 vCPUs (AMD EPYC).", "Together these used 19 vCPU-minutes."]}}